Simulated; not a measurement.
{"formula": "BeGeN2", "space_group": "Pna2_1", "property": "orbital make-up of the electronic states", "method": {"name": "r²SCAN, with Löwdin's projections of the states", "program": "our DFT code", "known_error": "In our tests on 61 crystals, our DFT code and VASP agreed within 0.05 eV on a centre and 1 point on a share nine times in ten, but another choice of orbitals often changes a share by 10 to 60% of itself, and typically moves a centre by 0.1 eV, or by 0.3 for an early metal's d and 0.7 for a metal's p."}, "notes": ["Our DFT code projects the states on free atoms' orbitals, made orthogonal by Löwdin's method, and our own script averages over energy, so counts and shares are approximate.", "A shell's centre is the mean energy of the middle 80% of its filled states, over all its element's atoms, and its marks are the means around their 10% and 90% points. Its count includes its share of the bonds, so a formally empty shell has one too.", "What a shell has below the lowest energy that is counted, as in the 2s bands of N, O and F, is left out, so its count can be short.", "Energies are from the valence-band top, and states are counted down to −12 eV, or −17 for Ge 4s. A shell may have gaps between its marks, so its centre is a mean and needn't be a level. Weight in a distant band can pull a mark far out, and the centre too.", "The shares of the highest filled and the lowest empty state are means over any states that are degenerate with them. Those within 0.3 eV can differ, since a flatter band nearby can outweigh that state.", "The remaining notes are on the crystal's structure and ground state.", "The gap in r²SCAN is typically 20 to 30% too narrow, by our tests."], "caution": "Some of these results are doubtful; see the notes after them.", "values": {"filled_shells": {"Ge 4s": {"electrons_per_atom": 0.9, "centre_eV": -9.11, "lower_mark_eV": -16.3, "upper_mark_eV": -4.5}, "Ge 4p": {"electrons_per_atom": 1.2, "centre_eV": -4.06, "lower_mark_eV": -6.7, "upper_mark_eV": -1.8}, "N 2p": {"electrons_per_atom": 4.3, "centre_eV": -3.11, "lower_mark_eV": -6.6, "upper_mark_eV": -1.0}}, "shares_within_0.3_eV_of_the_valence_band_top_percent": {"N 2p": 94, "Ge 4p": 1, "the rest": 5}, "shares_within_0.3_eV_of_the_conduction_band_bottom_percent": {"Ge 4s": 26, "N 2p": 19, "Ge 4p": 2, "the rest": 54}, "shares_of_the_highest_filled_state_percent": {"N 2p": 96, "the rest": 4}, "shares_of_the_lowest_empty_state_percent": {"Ge 4s": 28, "N 2p": 15, "the rest": 57}}, "structure": {"cell": {"a": 5.144, "b": 5.906, "c": 4.837}, "sites": [["Be", "4a", 0.0803, 0.1251, 0], ["Ge", "4a", 0.09, 0.6245, -0.0002], ["N", "4a", 0.0739, 0.1171, 0.366], ["N", "4a", 0.0892, 0.6326, 0.3856]], "relaxed_in": "r²SCAN", "starting_structure": "a calculated one from the Materials Project"}, "ground_state": {"method": "r²SCAN", "program": "our DFT code", "energy_above_hull_meV_per_atom": 0, "magnetic_order": "none"}, "notes_on_the_results": {"notes": ["The rest of the states lies in shells that aren't named, such as most elements' outer s, or in no orbital, as between the atoms. At the conduction-band bottom it is so large that the named shells are a poor description."]}, "run_times": {"this_property": ["Our DFT code, r²SCAN single point with density of states (16 atoms, 5×5×5 k-mesh, 1,320-point k-mesh for the density of states): 32 s on 16 vCPUs (AMD EPYC)."]}}